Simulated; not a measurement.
{"formula": "Ba3CaSe4", "space_group": "Cmmm", "property": "phonon spectrum", "method": {"name": "harmonic phonons by finite displacements in r²SCAN+rVV10", "program": "The DFT code for the forces and phonopy 4.13 for the interpolation, with our own scripts for the force constants and sums", "known_error": "In our tests of r²SCAN on insulators without moments, the highest optical frequency at Γ, without any longitudinal shift, was typically 1.3% from the measured one (91 crystals) and the entropy at 298 K 1.2% (62), with nine in ten within about 6 and 4%, but one soft polar mode was 30% too low."}, "notes": ["The force constants are from frozen waves at 6 distinct wavevectors, on a superlattice that is at least 9 Å across.", "The LO–TO splitting is from Born charges and ε∞ found by perturbation theory with r²SCAN.", "The optical frequencies at Γ are without the shift of the longitudinal modes.", "On a superlattice under 10 Å across the displacements may be off by 5% or more, since it has few of the long waves on which they rest.", "The sums over the modes are given whether or not the crystal survives to each temperature, and leave out anharmonicity and thermal expansion.", "An instability between the calculated wavevectors could be missed, as could a weak one to a uniform strain.", "The Debye temperature is that of a Debye spectrum with the same mean frequency, and can lie far from the usual one, which rests on the sound waves.", "The dispersion's lines are in the reciprocal axes of the conventional cell, and run from Γ up to the wave that doubles the primitive cell. A point with * is interpolated, which is least sure for the lowest branches, and can make a real mode imaginary. At ζ = 0 the longitudinal modes have their shift for that direction. On a superlattice under 10 Å across, a low mode with * can be off by half or more, as one was in our test of HfVGe.", "Wavevectors q are in the reciprocal axes of the conventional cell. After ≡ comes the shortest equivalent one.", "The remaining notes are on the crystal's structure and ground state.", "The gap in r²SCAN+rVV10 is typically 20 to 30% too narrow, by our tests."], "values": {"has_imaginary_modes": false, "highest_frequency_cm-1": 205, "optical_frequencies_at_gamma_cm-1": [56, 56, 80, 84, 86, 86, 88, 90, 92, 108, 117, 119, 126, 129, 132, 136, 137, 144, 154, 162, 174], "highest_longitudinal_frequency_at_gamma_cm-1": 205, "frequencies_at_zone_boundary_cm-1": {"q = (1, 0, 0) ≡ (0, 1, 0)": [39, 40, 45, 46, 60, 71, 85, 86, 90, 92, 99, 102, 111, 117, 125, 129, 135, 136, 137, 137, 142, 146, 176, 179], "q = (1/2, 1/2, 0)": [47, 51, 59, 59, 67, 73, 78, 80, 82, 89, 94, 96, 103, 104, 119, 133, 134, 135, 135, 139, 140, 161, 175, 202], "q = (1, 0, 1/2)": [53, 54, 57, 59, 79, 82, 86, 87, 87, 91, 100, 105, 112, 114, 126, 129, 129, 131, 143, 144, 144, 154, 160, 167], "q = (1/2, 1/2, 1/2)": [59, 68, 71, 73, 80, 81, 85, 89, 90, 95, 102, 105, 110, 115, 123, 127, 137, 137, 139, 139, 141, 152, 152, 164], "q = (0, 0, 1/2)": [60, 67, 68, 73, 73, 85, 87, 90, 99, 100, 102, 105, 110, 112, 122, 133, 133, 137, 139, 141, 143, 144, 147, 170]}, "dispersion_cm-1": {"(ζ, 0, 0)": {"ζ = 0": [0, 0, 0, 56, 56, 80, 86, 86, 87, 88, 90, 92, 117, 119, 123, 126, 129, 132, 137, 144, 154, 159, 162, 205], "ζ = 1/4*": [16, 26, 36, 58, 66, 79, 80, 81, 86, 91, 92, 94, 111, 119, 120, 129, 131, 131, 136, 140, 149, 162, 171, 203], "ζ = 1/2*": [33, 46, 62, 64, 65, 72, 75, 79, 86, 92, 96, 100, 102, 107, 119, 132, 133, 133, 134, 135, 148, 161, 178, 196], "ζ = 3/4*": [47, 48, 50, 53, 55, 74, 77, 84, 91, 94, 96, 99, 103, 118, 123, 127, 131, 135, 135, 136, 147, 152, 180, 184], "ζ = 1": [39, 40, 45, 46, 60, 71, 85, 86, 90, 92, 99, 102, 111, 117, 125, 129, 135, 136, 137, 137, 142, 146, 176, 179]}, "(0, ζ, 0)": {"ζ = 0": [0, 0, 0, 56, 56, 81, 84, 86, 86, 88, 90, 102, 109, 119, 126, 129, 131, 132, 136, 137, 152, 154, 174, 203], "ζ = 1/4*": [12, 12, 29, 55, 55, 79, 82, 86, 86, 90, 91, 106, 107, 119, 127, 127, 131, 131, 136, 137, 151, 151, 175, 200], "ζ = 1/2*": [23, 24, 53, 53, 54, 75, 78, 85, 86, 90, 97, 104, 115, 118, 122, 128, 129, 135, 137, 137, 145, 148, 177, 193], "ζ = 3/4*": [33, 33, 49, 49, 65, 69, 83, 85, 86, 90, 101, 102, 113, 117, 125, 129, 130, 136, 137, 138, 143, 144, 176, 184], "ζ = 1": [39, 40, 45, 46, 60, 71, 85, 86, 90, 92, 99, 102, 111, 117, 125, 129, 135, 136, 137, 137, 142, 146, 176, 179]}, "(0, 0, ζ)": {"ζ = 0": [0, 0, 0, 56, 57, 80, 84, 86, 88, 90, 90, 92, 109, 117, 126, 128, 129, 132, 136, 144, 154, 162, 174, 196], "ζ = 1/8*": [19, 26, 37, 59, 66, 79, 84, 85, 88, 92, 94, 95, 108, 111, 127, 130, 131, 131, 135, 145, 152, 159, 169, 194], "ζ = 1/4*": [36, 49, 68, 68, 75, 82, 82, 85, 88, 96, 99, 104, 105, 106, 120, 132, 134, 134, 136, 145, 147, 153, 155, 188], "ζ = 3/8*": [51, 63, 70, 76, 79, 80, 82, 88, 98, 101, 101, 103, 105, 114, 124, 126, 135, 138, 139, 139, 144, 146, 147, 177], "ζ = 1/2": [60, 67, 68, 73, 73, 85, 87, 90, 99, 100, 102, 105, 110, 112, 122, 133, 133, 137, 139, 141, 143, 144, 147, 170]}}, "density_of_states": {"bin_width_cm-1": 20, "percent_of_modes": [0, 1, 8, 15, 20, 15, 19, 14, 5, 2, 0]}, "mean_frequency_cm-1": 108, "mean_frequency_by_element_cm-1": {"Ba": 91, "Ca": 139, "Se": 112}, "debye_temperature_of_the_mean_frequency_K": 206, "widest_gap_cm-1": 0, "zero_point_energy_meV_per_atom": 20.0, "vibrational_free_energy_meV_per_atom": {"50 K": 19, "100 K": 12, "200 K": -15, "298 K": -55, "600 K": -220, "1000 K": -499}, "vibrational_entropy_J_per_K_mol_atoms": {"50 K": 6.6, "100 K": 18.2, "200 K": 33.6, "298 K": 43.2, "600 K": 60.4, "1000 K": 73.1}, "isochoric_heat_capacity_J_per_K_mol_atoms": {"50 K": 12.3, "100 K": 20.3, "200 K": 23.6, "298 K": 24.3, "600 K": 24.8, "1000 K": 24.9}, "isochoric_specific_heat_at_298_K_J_per_g_K": 0.253, "mean_on_site_force_constant_N_per_m": {"Ba": 76, "Ca": 48, "Se": 64}, "rms_displacement_along_one_axis_at_298_K_Å": {"Ba": 0.1, "Ca": 0.114, "Se": 0.106}, "rms_displacement_along_one_axis_at_0_K_Å": {"Ba": 0.039, "Ca": 0.057, "Se": 0.046}, "rms_displacement_by_axis_at_298_K_Å": {"Ba": {"a": 0.101, "b": 0.102, "c": 0.098}, "Ca": {"a": 0.112, "b": 0.112, "c": 0.119}, "Se": {"a": 0.105, "b": 0.108, "c": 0.105}}}, "structure": {"cell": {"a": 9.125, "b": 12.893, "c": 4.561}, "sites": [["Ba", "2a", 0, 0, 0], ["Ba", "4f", 0.25, 0.25, 0.5], ["Ca", "2b", 0.5, 0, 0], ["Se", "4h", 0.2667, 0, 0.5], ["Se", "4i", 0, 0.2593, 0]], "relaxed_in": "r²SCAN+rVV10", "starting_structure": "a calculated one from the Alexandria database"}, "ground_state": {"method": "r²SCAN+rVV10", "program": "dft", "energy_above_hull_meV_per_atom": 47, "magnetic_order": "none"}, "notes_on_the_results": {"notes": ["The zone's boundary is listed only where a wave doubles the cell. The softest mode there has 67% of its kinetic energy on Ba and 33% on Se, and moves the atoms mostly along a.", "The spectrum has no gap wider than 6 cm⁻¹."]}, "run_times": {"this_property": ["r²SCAN+rVV10 single point, 13 runs (8 atoms, 96 k-points): 10 to 33 s each on 4 vCPUs (AMD EPYC), summing to 5.8 min.", "r²SCAN+rVV10 single point, 28 runs (16 atoms, 48 k-points): 14 to 23 s each on 16 vCPUs (AMD EPYC), summing to 7.8 min.", "r²SCAN DFPT permittivity and Born charges with their ground state (8 atoms, 54 k-points, further k-points of its own for the field's response): 17 s on 16 vCPUs (AMD EPYC).", "phonopy, phonon spectrum and thermal properties from given force constants (8 atoms): 2 s on 4 vCPUs (AMD EPYC).", "phonopy, phonon density of states from given force constants (8 atoms): 2 s on 4 vCPUs (AMD EPYC).", "phonopy, phonon dispersion from given force constants (8 atoms): 2 s on 4 vCPUs (AMD EPYC).", "Together these used 2.6 vCPU-hours."]}}